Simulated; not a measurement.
{"material": "amorphous LaAlO₃", "defect": "V in place of Al", "method": "These results are calculated by density functional theory, in the hybrid HSE06 unless a key names another functional. The film is modelled by 6 periodic cells, with no surface, which were chosen from 8 for a low energy and a wide gap. First the learned potential PET-MAD-S 1.6 quenched them from the melt at about 60 K/ps, with springs to keep hot anions from pairing. r²SCAN then aged each by keeping whichever of over 100 local disturbances lowered it, and r²SCAN+rVV10 relaxed it to zero stress. Plain r²SCAN then relaxed its atoms once more. Each site is a random Al atom of a cell. The film only relaxes about the defect, and isn't melted or annealed with it, so an impurity that was there during growth may be bonded otherwise. Our plane-wave PAW DFT code relaxed each charge at fixed volume and spin, first in r²SCAN (500 eV) from distorted starts and from the neighbouring charges' structures, and then in HSE06 (450 eV) from the best of those, at the k-point (¼, ¼, ¼), with Γ too for the band edges. Spin–orbit coupling and zero-point motion are left out. Charged cells have Kumagai and Oba's correction, and vertical levels that of Gake et al., both in our own code, with the film's dielectric constants from perturbation theory in r²SCAN, at Γ in one to three of its cells.", "known_error": "In our tests, mostly on vacancies, H and main-group guests in oxides and nitrides, a site's thermodynamic level in HSE06 moved by 0.05 eV in VASP at the same structures (root mean square), by 0.2 in a cell four times as large, and by 0.2 with 60% more starts, which moved a mean of six sites by 0.1. Most hardly moved, and a few by 1 eV or more. Those starts moved HSE06's vertical levels by 0.4 eV, and formation energies in both HSE06 and r²SCAN by 0.2, apart from two sites in Si₃N₄. Where we compared them, HSE06's gaps of such cells lay from about 1.5 eV under measured ones (SiO₂ and AlN) to about 1 over (Nb₂O₅), so whether a level near an edge is in a real film's gap isn't settled.", "check_against_measurements": "In HSE06, eleven vertical levels in amorphous oxides were 0.9 eV from measured absorption, photoemission and detrapping energies (root mean square), which misses our bar of 0.6, though an absorption also has the attraction that these leave out. The error in a change was 1.2 eV, against 2.1 for predicting none. HSE06's thermodynamic levels in two silicate glasses failed against redox potentials in melts: under 80% of pairs were in order, and changes were worse than predicting none. A melt compensates each charge and these cells don't, and the errors follow the defect's charge, by about 1 eV for each unit.", "definitions": "A level is the Fermi level at which two relaxed charges are equal in energy, whatever barrier lies between them. A vertical level keeps the atoms of its first charge, and has no attraction between electron and hole. Each method's edges are its own highest filled and lowest empty levels of the same cell with nothing added. They can be tail states, and they and the film's own traps can lie on the miscoordinated atoms that a fast quench leaves. U is the level at which a charge gains an electron less that at which it loses one. It is given only at sites where every carrier is on or beside the defect, and the spin on the V changes in both steps with no bond between anions made or broken, so its mean needn't be the difference of the mean levels. A carrier counts as spread if under about half of it lies in a sphere of 15 atoms' volume. So small a cell can't hold a shallow, hydrogen-like state. A state with no unpaired electron is spin-restricted. Each method has its own state of each charge, which is the lowest that it found, except that one with a spread carrier has to be 0.7 eV lower to count, and one with a carrier trapped elsewhere 0.5 eV. Charges that weren't tried can be lower, as the film itself can trap further carriers. A bond is any contact within 0.45 Å of the covalent radii's sum that no third atom bridges at over 80°. Formation energies have the Fermi level at the method's own valence edge, and exchange atoms with bcc V and fcc Al. They leave out what the glass itself gained, where undoing the defect shows a gain. If the V held all the change, its formal valence would be the charge plus 3. An atom's spin or share is that in its Voronoi cell.", "charges_tried": ["+2", "+1", "0", "−1"], "site": "2 of 6", "place_angstrom": [7.54, 11.59, 9.66], "bonds_of_the_Al_that_was_there_in_r2scan": "O at 1.74, O at 1.78, O at 1.79, O at 1.79 Å", "the_host_cells_atoms_by_number_of_bonds_in_r2scan": {"Al": {"4": 21}, "La": {"6": 4, "7": 9, "8": 5, "9": 3}, "O": {"3": 17, "4": 43, "5": 3}}, "structure_before_relaxing_made_from_the_r2scan_host": {"lattice_angstrom": [[11.411, -0.065, 0.473], [-0.072, 11.292, -0.058], [0.481, -0.054, 11.593]], "positions_angstrom": {"Al1": [11.92, 5.52, 1.99], "Al2": [7.65, 8.76, 8.84], "Al3": [3.62, 9.73, 10.02], "Al4": [2.26, 4.85, 5.57], "Al5": [9.8, 1.09, 1.59], "Al6": [4.79, 3.87, 7.69], "Al7": [2.15, 7.43, 3.64], "Al8": [1.24, 0.4, 2.74], "Al9": [10.94, 6.61, 10.83], "Al10": [1.24, 2.41, 1.08], "Al11": [5.51, 10.56, 7.52], "Al12": [8.91, 5.59, 6.35], "Al13": [5.72, 2.47, 2.83], "Al14": [5.04, 7.95, 3.65], "Al15": [11.21, 4.38, 7.81], "Al16": [11.03, 9.11, 3.89], "Al17": [5.98, 10.92, 4.45], "Al18": [9.51, 6.64, 3.52], "Al19": [9.07, 0.08, 4.43], "Al20": [2.03, 7.95, 8.75], "La21": [8.03, 2.12, 7.08], "La22": [11.22, 7.58, 7.05], "La23": [10.89, 3.4, 4.6], "La24": [10.33, 2.48, 10.2], "La25": [11.61, 0.79, 6.89], "La26": [2.59, 9.81, 5.88], "La27": [4.68, 11.22, 0.88], "La28": [6.4, 4.93, 4.74], "La29": [2.49, 4.85, 9.91], "La30": [4.94, 7.1, 7.62], "La31": [2.52, 1.21, 9.29], "La32": [8.25, 9.52, 1.08], "La33": [7.91, 5.55, 9.33], "La34": [8.18, 4.66, 1.39], "La35": [7.71, 8.44, 5.52], "La36": [4.89, 7.22, 0.02], "La37": [5.85, 3.12, 10.69], "La38": [0.9, 8.65, 0.45], "La39": [3.65, 1.87, 5.25], "La40": [10.57, 10.08, 9.61], "La41": [3.56, 4.71, 2.23], "O42": [9.11, 0.75, 8.87], "O43": [8.82, 0.12, 2.7], "O44": [9.65, 6.81, 5.29], "O45": [10.56, 2.89, 7.22], "O46": [4.68, 3.48, 3.88], "O47": [9.83, 9.89, 4.88], "O48": [9.22, 5.48, -0.69], "O49": [0.68, 5.33, 6.11], "O50": [7.92, 3.22, 9.22], "O51": [4.08, 0.08, 10.56], "O52": [10.43, 5.29, 2.9], "O53": [11.34, 1.49, 2.53], "O54": [7.36, 6.26, 6.75], "O55": [5.52, 7.23, 5.2], "O56": [8.68, 4.12, 5.49], "O57": [3.75, 9.01, 11.64], "O58": [9.81, 11.26, 0.18], "O59": [1.78, 3.25, 4.93], "O60": [10.53, 8.25, 11.41], "O61": [6.6, 7.56, 9.55], "O62": [9.93, 1.41, 5.13], "O63": [9.84, 5.5, 7.81], "O64": [6.07, 9.25, 0.84], "O65": [1.69, 0.32, 4.42], "O66": [11.75, 6.11, 0.35], "O67": [5.41, 0.83, 3.42], "O68": [0.8, 8.3, 4.4], "O69": [10.1, 8.11, 2.78], "O70": [1.58, 6.9, 2.04], "O71": [3.97, 3.02, 9.0], "O72": [4.21, 9.69, 8.34], "O73": [3.37, 7.13, 9.54], "O74": [4.88, 10.88, 5.86], "O75": [2.4, 1.2, 1.7], "O76": [0.5, 7.11, 8.93], "O77": [2.4, 7.83, 7.04], "O78": [4.92, 2.62, 1.3], "O79": [9.18, 8.35, 8.1], "O80": [8.06, 9.93, 10.06], "O81": [2.54, 0.83, 6.97], "O82": [7.84, 6.34, 3.25], "O83": [6.92, 0.94, 11.19], "O84": [3.41, 8.65, 3.8], "O85": [6.45, 0.52, 8.38], "O86": [5.79, 3.03, 6.52], "O87": [11.96, 4.01, 9.31], "O88": [1.6, 2.62, 10.98], "O89": [6.64, 9.19, 7.42], "O90": [9.86, 2.6, 12.53], "O91": [7.56, -0.02, 5.32], "O92": [5.54, 5.1, 8.67], "O93": [6.94, 5.09, 11.51], "O94": [2.67, 5.9, 4.26], "O95": [6.22, 9.33, 3.75], "O96": [4.9, 6.7, 2.41], "O97": [0.39, 9.89, 7.0], "O98": [1.85, 9.47, 9.71], "O99": [3.58, 5.05, -0.03], "O100": [11.72, 0.84, 9.28], "O101": [1.25, 4.02, 1.84], "O102": [11.96, 10.05, 2.72], "O103": [3.56, 4.73, 6.75], "O104": [7.18, 3.36, 3.02], "V105": [7.54, 11.59, 9.66]}}, "gap_in_hse06_ev": 5.29, "gap_in_r2scan_ev": 4.23, "levels": [{"charges": "+2/+1", "above_valence_edge_in_hse06_ev": 2.23, "below_conduction_edge_in_hse06_ev": 3.06, "above_valence_edge_in_r2scan_ev": 1.83}, {"charges": "+1/0", "above_valence_edge_in_hse06_ev": 3.32, "below_conduction_edge_in_hse06_ev": 1.98, "above_valence_edge_in_r2scan_ev": 2.84}, {"charges": "0/−1", "above_valence_edge_in_hse06_ev": 4.36, "below_conduction_edge_in_hse06_ev": 0.94, "above_valence_edge_in_r2scan_ev": 3.59}], "vertical_levels": [{"from_charge": "+2", "to_charge": "+1", "above_valence_edge_in_hse06_ev": 3.77, "below_conduction_edge_in_hse06_ev": 1.53}, {"from_charge": "+1", "to_charge": "+2", "above_valence_edge_in_hse06_ev": 0.69, "below_conduction_edge_in_hse06_ev": 4.61}, {"from_charge": "+1", "to_charge": "0", "above_valence_edge_in_hse06_ev": 4.76, "below_conduction_edge_in_hse06_ev": 0.53}, {"from_charge": "0", "to_charge": "+1", "above_valence_edge_in_hse06_ev": 1.88, "below_conduction_edge_in_hse06_ev": 3.42}, {"from_charge": "0", "to_charge": "−1", "above_valence_edge_in_hse06_ev": 5.83, "below_conduction_edge_in_hse06_ev": -0.54, "notes_on_hse06": ["Here it lies within the conduction band."]}, {"from_charge": "−1", "to_charge": "0", "above_valence_edge_in_hse06_ev": 2.9, "below_conduction_edge_in_hse06_ev": 2.4}], "u_by_charge_in_hse06_ev": {"+1": 1.09, "0": 1.04}, "states_in_hse06": [{"charge": "+2", "unpaired_electrons": 0, "lowest_of_the_charges_tried_at_fermi_levels": "below 2.23 eV", "formation_energy_in_r2scan_ev": -2.72, "correction_included_in_hse06_ev": 0.54, "bonds_of_the_added_V": "O at 1.65, O at 1.69, O at 1.72, O at 1.75 Å", "unpaired_electrons_tried_in_either_method": [0], "starts": {"HSE06": 1, "r²SCAN": 6}, "largest_force_ev_per_angstrom": 0.038, "relaxed_positions_of_atoms_that_moved_over_0.15_angstrom": {"La21": [8.05, 2.27, 6.98], "La24": [10.56, 2.55, 10.29], "La32": [8.33, 9.48, 1.24], "La37": [5.78, 3.27, 10.69], "La40": [10.68, 10.01, 9.68], "O50": [7.75, 3.24, 9.08], "O78": [4.97, 2.45, 1.22], "O79": [9.27, 8.39, 8.23], "O80": [7.93, 9.99, 9.97], "O83": [7.15, 1.05, 11.05]}}, {"charge": "+1", "unpaired_electrons": 1, "carriers": "on or beside the defect", "lowest_of_the_charges_tried_at_fermi_levels": "above 2.23 eV and below 3.32 eV", "formation_energy_in_r2scan_ev": -0.89, "correction_included_in_hse06_ev": 0.18, "bonds_of_the_added_V": "O at 1.72, O at 1.78, O at 1.83, O at 1.84 Å", "atoms_with_most_spin": [{"atom": "V105", "spin": 0.93}], "unpaired_electrons_tried_in_either_method": [1], "starts": {"HSE06": 1, "r²SCAN": 9}, "largest_force_ev_per_angstrom": 0.045}, {"charge": "0", "unpaired_electrons": 2, "carriers": "on or beside the defect", "lowest_of_the_charges_tried_at_fermi_levels": "above 3.32 eV and below 4.36 eV", "formation_energy_in_r2scan_ev": 1.95, "bonds_of_the_added_V": "O at 1.86, O at 1.90, O at 1.94, O at 1.98, O at 2.49 Å", "atoms_with_most_spin": [{"atom": "V105", "spin": 1.8}], "unpaired_electrons_tried_in_either_method": [0, 2], "starts": {"HSE06": 1, "r²SCAN": 9}, "largest_force_ev_per_angstrom": 0.028, "relaxed_positions_of_atoms_that_moved_over_0.15_angstrom": {"La32": [8.22, 9.64, 0.94], "O42": [9.28, 0.67, 8.61], "O48": [9.13, 5.67, -0.65], "O50": [7.92, 2.97, 9.33], "O58": [9.71, 11.44, 0.06], "V105": [7.61, 11.81, 9.63]}}, {"charge": "−1", "unpaired_electrons": 3, "carriers": "on or beside the defect", "lowest_of_the_charges_tried_at_fermi_levels": "above 4.36 eV", "formation_energy_in_r2scan_ev": 5.54, "correction_included_in_hse06_ev": 0.02, "bonds_of_the_added_V": "O at 2.01, O at 2.06, O at 2.08, O at 2.16, O at 2.31 Å", "atoms_with_most_spin": [{"atom": "V105", "spin": 2.59}], "other_minima": [{"uncorrected_energy_over_this_in_hse06_ev": 0.64, "unpaired_electrons": 1}], "unpaired_electrons_tried_in_either_method": [1, 3], "starts": {"HSE06": 2, "r²SCAN": 13}, "largest_force_ev_per_angstrom": 0.024, "relaxed_positions_of_atoms_that_moved_over_0.15_angstrom": {"La21": [8.01, 1.98, 6.99], "La25": [11.46, 0.73, 6.91], "La32": [8.17, 9.67, 0.89], "La37": [5.84, 2.96, 10.76], "O42": [9.37, 0.55, 8.27], "O45": [10.71, 2.95, 7.05], "O48": [9.11, 5.72, -0.65], "O50": [8.01, 2.88, 9.42], "O58": [9.66, 11.5, 0.02], "O60": [10.63, 8.37, 11.43], "O78": [4.76, 2.71, 1.35], "O80": [8.2, 9.9, 10.1], "O83": [6.79, 0.85, 11.49], "O85": [6.45, 0.65, 8.25], "V105": [7.76, 11.91, 9.72]}}]}